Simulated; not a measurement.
{"formula": "Tb5Ga3", "space_group": "I4/mcm", "property": "magnetic ground state among collinear orders", "method": {"name": "r²SCAN", "program": "our DFT code", "known_error": "On metals with no moment on V to Ni or in an f shell in our tests, it told rightly whether a magnet has a net moment or is an antiferromagnet in 4 of 7, gave moments to 7 of 18 that have no magnetic order, and made weak magnets' moments several times too large. Its competing phases and elements may have used one too. Put on one zero, their energies agreed within 0.13 meV per atom in nine of ten, but about one magnetic run in fifty ended in another state."}, "notes": ["The moments are spins alone, and a site's is that within a sphere whose radius is about 0.4 of its atom's shortest bond.", "A label such as Tb2 counts that element's sites, in the structure's order.", "Tb is calculated as trivalent, with its 4f electrons held in the core, so their moment and levels are left out. Its PAW file is pslibrary's, regenerated with an added f projector that was set by agreement with VASP."], "caution": "Some of these results are doubtful; see the notes after them.", "structure": {"cell": {"a": 7.637, "c": 14.173}, "sites": [["Tb", "4c", 0, 0, 0], ["Tb", "16l", 0.1712, 0.6712, 0.1471], ["Ga", "4a", 0, 0, 0.25], ["Ga", "8h", 0.3797, 0.8797, 0]], "relaxed_in": "r²SCAN", "starting_structure": "a calculated one from the Materials Project"}, "values": {"magnetic_order_without_4f_moments": "ferromagnetic", "kind_of_order_is_decided_in_this_method": false, "net_moment_without_4f_moments_μB_per_formula_unit": 0.8, "magnetisation_without_4f_moments_T": 0.045, "site_moments_without_4f_moments_μB": {"Tb2": 0.07}, "spin_polarisation_at_fermi_level_percent_without_4f_moments": -7, "list_of_orders": [{"order": "parallel spins", "energy_meV_per_magnetic_atom": 0}, {"order": "no moments", "energy_meV_per_magnetic_atom": 1.0}]}, "ground_state": {"method": "r²SCAN", "program": "our DFT code", "energy_above_hull_meV_per_atom": 14}, "notes_on_the_results": {"notes": ["By their coarse meshes of k-points, the list's energies can be several meV off.", "Its only moments lie outside the 4f shells of Tb. The real crystal's order would be set by the 4f moments, which are left out.", "The polarisation is averaged over about 0.1 eV, and is negative since it favours the minority spin.", "The magnetic order is undecided, since the lowest states are too close to rank with confidence. One of them has no moments, and the values are for another. DFT often gives a metal weak moments, outside its 4f shells, that the real one lacks, so this one's may not be real.", "No state is clearly lower than this one, of those found from seven collinear starts. The list's distances and energies, per magnetic atom, are from rougher runs with fewer k-points, on the structure relaxed from parallel spins. With the full k-points, and relaxed only where that promised a gain, the best other state lies 1.6 meV per magnetic atom higher. One rougher run, whose opposed spins are slight within the atomic spheres, ended 0.9 meV per magnetic atom below parallel spins, and isn't counted among the other states. The atoms that count as magnetic here are 4/5 of the Tb.", "Its lanthanide's own metal may have a lower magnetic order or stacking than we have counted, which could raise the energy above the hull slightly."]}}